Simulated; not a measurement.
{"formula": "V2Fe3Al", "space_group": "P4/mmm", "property": "magnetic moments under pressure", "method": {"name": "r²SCAN, from cells of slightly less and more volume with the shape and atoms relaxed, at 0 K", "program": "dft", "known_error": "In our tests of r²SCAN on three strongly magnetic metals, the net moment's fall with pressure was within 12% of the measured one in two of them, but three times too small in YFe₂, and in 29 crystals whose d ln m/d ln V was 1 or more, another meta-GGA found no magnetic order in half, and typically differed by a factor of two in the rest."}, "notes": ["The remaining notes are on the crystal's structure and ground state.", "r²SCAN puts the magnetic metals Cr, Fe and Co too low in energy beside many of their compounds, so one that has been made can seem unstable, most of all where that element is among its competing phases.", "r²SCAN can give a metal moments that are too large, or that the real one lacks, and can choose the wrong order."], "caution": "The crystal's structure or ground state is in some doubt; see the notes after the results.", "values": {"log_moment_slope_with_log_volume": 4.07, "hydrostatic_bulk_modulus_GPa": 177}, "structure": {"cell": {"a": 2.869, "c": 8.571}, "sites": [["V", "2g", 0, 0, 0.1706], ["Fe", "1c", 0.5, 0.5, 0], ["Fe", "2h", 0.5, 0.5, 0.3254], ["Al", "1b", 0, 0, 0.5]], "relaxed_in": "r²SCAN", "starting_structure": "a calculated one from the Alexandria database"}, "ground_state": {"method": "r²SCAN", "program": "dft", "energy_above_hull_meV_per_atom": 84, "magnetic_order": "antiferromagnetic"}, "notes_on_the_results": {"notes": ["With 2% less and more volume (steps of 0.02 in ln V), and the shape and atoms relaxed, in the same magnetic order, the pressure changes by +3.72 and −3.38 GPa, which is a bulk modulus of 177 GPa. Each 1% of volume changes a by 0.33% and c by 0.33%.", "The integral of the spin density's size, which is 0.75 μB per atom, changes by −8.26% when squeezed and by +8.02% when stretched, so d ln m/d ln V is 4.07.", "The remaining notes are on the crystal's structure and ground state.", "In its magnetic order, a distortion strains the crystal by up to 1.2%, which is averaged out in the structure that is given."]}, "run_times": {"this_property": ["r²SCAN relaxation in a fixed cell, 8 runs (12 atoms, 576 k-points, spin-polarised): from 27 s (2 steps) to 1.8 min (4 steps) on 16 vCPUs, summing to 6.6 min."]}}